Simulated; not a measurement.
{"formula": "Y2FePdC", "space_group": "P4/mmm", "property": "plasma frequency and Fermi velocity", "method": {"name": "r²SCAN", "program": "The DFT code and BoltzTraP2 26.3.1", "known_error": "In our tests on 28 metals, its plasma frequencies missed the measured ones by 13% in the median and were mostly too high, most of all in the magnets Fe and FeSn, at 1.7 and 2.6 times the measured."}, "notes": ["BoltzTraP2 interpolated the bands from 280 irreducible k-points. The sums over the Fermi surface are at 300 K, without spin–orbit coupling. The plasma frequency is Drude's, unscreened. All electrons are taken to have one mean free path λ, which isn't calculated. Correlations that make electrons heavier are left out.", "These are the figures of the magnetic order that is given, and can change much with that order.", "The remaining notes are on the crystal's structure and ground state.", "r²SCAN puts the magnetic metals Cr, Fe and Co too low in energy beside many of their compounds, so one that has been made can seem unstable, most of all where that element is among its competing phases.", "r²SCAN can give a metal moments that are too large, or that the real one lacks, and can choose the wrong order."], "structure": {"cell": {"a": 4.959, "c": 3.69}, "sites": [["Y", "2e", 0, 0.5, 0.5], ["Fe", "1a", 0, 0, 0], ["Pd", "1c", 0.5, 0.5, 0], ["C", "1b", 0, 0, 0.5]], "relaxed_in": "r²SCAN", "starting_structure": "a calculated one from the Alexandria database"}, "values": {"plasma_frequency_eV": 3.42, "rms_fermi_velocity_1e5_m_per_s": 3.69, "resistivity_times_mean_free_path_1e-16_ohm_m2": 17.0, "lowest_plasma_frequency_eV": 3.12, "highest_plasma_frequency_eV": 3.94, "resistivity_times_mean_free_path_along_best_axis_1e-16_ohm_m2": 14.8, "resistivity_times_mean_free_path_along_worst_axis_1e-16_ohm_m2": 18.4}, "ground_state": {"method": "r²SCAN", "program": "dft", "energy_above_hull_meV_per_atom": 40, "magnetic_order": "antiferromagnetic"}, "notes_on_the_results": {"notes": ["The plasma frequency is 3.12 eV in the ab plane and 3.94 along c, with a root mean square of 3.42. On their own k-mesh, these sums have 0.60 states per eV and atom at the Fermi level.", "The resistivity times λ is 18.4 × 10⁻¹⁶ Ω m² in the ab plane and 14.8 along c, with a harmonic mean of 17.0."]}, "run_times": {"this_property": ["r²SCAN single point with band energies, 5 runs (10 atoms, 490 k-points, spin-polarised): from 15 s (bands at 50 k-points) to 29 s (bands at 320 k-points) on 16 vCPUs (AMD EPYC), summing to 2.0 min.", "BoltzTraP2, band interpolation and Boltzmann transport, 3 runs (10 atoms, 12 bands): from 4 s (50 irreducible k-points) to 6 s (280 irreducible k-points) on 4 vCPUs (AMD EPYC), summing to 14 s.", "Together these used 33 vCPU-minutes."]}}